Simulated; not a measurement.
{"formula": "C18H24CuN2O12", "space_group": "P-1", "property": "relaxed structure and formation energy", "method": {"name": "r²SCAN+rVV10", "program": "dft", "known_error": "On molecular and organic crystals with hydrogen in our tests, none with a Hubbard U, it put 14 formation energies 0.1 eV per atom below their measured enthalpies, and made volumes 5% too small, on average. Its competing phases and elements may have used any of our builds. Put on one zero, their energies agreed within 0.13 meV per atom in nine of ten, but about one magnetic run in fifty ended in another state."}, "notes": ["The hull is built from a list of measured and predicted phases of these elements, in the same method. Most of those were relaxed by a learned potential and then loosely by DFT, which in a few left the potential's cell as it was.", "In our tests the cohesive energies of 22 transition metals missed by 0.4 eV per atom on average, and a compound carries its elements' errors in proportion.", "The formation energy leaves out zero-point energy, which matters with so much hydrogen, and in our tests those of compounds rich in N–H bonds lay 0.06 to 0.19 eV per atom below their measured enthalpies.", "An organic compound can lie far above the hull and still keep, since its bonds change only over high barriers.", "The groups are judged by their atoms' distances, and leave out bonds to metals.", "A label such as H1 counts that element's sites, in the structure's order.", "The formation energy is relative to N₂ molecules, H₂ molecules, fcc Cu, graphite and O₂ molecules.", "Our list of phases has no other structure of this formula, so none was compared.", "r²SCAN binds monovalent Cu in oxides too weakly against divalent Cu and the metal, by about 0.1 eV for each Cu atom in our test against measurement. So it makes Cu₂O unstable against CuO and Cu, though the real one is stable.", "Without a U, the gap in r²SCAN+rVV10 of a compound with moments on an open d shell can be several times too narrow.", "r²SCAN+rVV10 can choose the wrong magnetic order, or give one to a crystal that really has none."], "caution": "Some of these results are doubtful; see the notes after them.", "structure": {"cell": {"a": 4.758, "b": 9.347, "c": 11.648, "alpha": 75.83, "beta": 83.51, "gamma": 82.66}, "sites": [["N", "2i", 0.3346, 0.1599, 0.5937], ["H", "2i", 0.0549, 0.4651, 0.8541], ["H", "2i", -0.0008, 0.517, 0.6284], ["H", "2i", 0.1013, 0.2793, 0.1453], ["H", "2i", 0.1477, 0.6629, 0.108], ["H", "2i", 0.1762, 0.0846, 0.6239], ["H", "2i", 0.2849, 0.6337, 0.3012], ["H", "2i", 0.3065, 0.6836, 0.6593], ["H", "2i", 0.3328, 0.6299, 0.9104], ["H", "2i", 0.3251, 0.1373, 0.4227], ["H", "2i", 0.3487, 0.1885, 0.7634], ["H", "2i", 0.4065, 0.2004, 0.2174], ["H", "2i", 0.5372, 0.5148, 0.8554], ["Cu", "1a", 0, 0, 0], ["C", "2i", 0.0576, 0.5367, 0.5332], ["C", "2i", 0.0964, 0.0522, 0.2245], ["C", "2i", 0.2642, 0.643, 0.4868], ["C", "2i", 0.2587, 0.1813, 0.1591], ["C", "2i", 0.3644, 0.6799, 0.3663], ["C", "2i", 0.3738, 0.7105, 0.565], ["C", "2i", 0.4141, 0.1765, 0.0391], ["C", "2i", 0.4248, 0.1915, 0.4777], ["C", "2i", 0.4342, 0.2214, 0.6716], ["O", "2i", -0.0096, 0.033, 0.8302], ["O", "2i", 0.0492, 0.0352, 0.3351], ["O", "2i", 0.1153, 0.5704, 0.1658], ["O", "2i", 0.2976, 0.1314, 0.9638], ["O", "2i", 0.3378, 0.5576, 0.8617], ["O", "2i", 0.3448, 0.777, 0.9824]], "relaxed_in": "r²SCAN+rVV10", "before_relaxation": {"source": "a measured one from the Crystallography Open Database", "space_group": "P-1", "cell": {"a": 4.883, "b": 9.585, "c": 11.813, "alpha": 77.29, "beta": 82.18, "gamma": 84.92}, "sites": [["N", "2i", 0.3336, 0.1628, 0.5944], ["H", "2i", 0.007, 0.466, 0.847], ["H", "2i", 0.007, 0.517, 0.6147], ["H", "2i", 0.1513, 0.2579, 0.1563], ["H", "2i", 0.16, 0.628, 0.125], ["H", "2i", 0.2234, 0.1046, 0.6148], ["H", "2i", 0.3069, 0.6365, 0.3135], ["H", "2i", 0.3171, 0.6871, 0.6381], ["H", "2i", 0.328, 0.609, 0.902], ["H", "2i", 0.3331, 0.1435, 0.4292], ["H", "2i", 0.368, 0.1993, 0.7477], ["H", "2i", 0.4091, 0.1764, 0.2105], ["H", "2i", 0.476, 0.527, 0.859], ["Cu", "1a", 0, 0, 0], ["C", "2i", 0.0569, 0.5365, 0.5323], ["C", "2i", 0.0948, 0.048, 0.2234], ["C", "2i", 0.2664, 0.6422, 0.4858], ["C", "2i", 0.2693, 0.1704, 0.161], ["C", "2i", 0.3675, 0.6778, 0.3672], ["C", "2i", 0.3742, 0.7095, 0.5624], ["C", "2i", 0.4166, 0.1706, 0.0398], ["C", "2i", 0.4253, 0.1932, 0.48], ["C", "2i", 0.4318, 0.2241, 0.6709], ["O", "2i", 0.0039, 0.0298, 0.8322], ["O", "2i", 0.0495, 0.0299, 0.3326], ["O", "2i", 0.1298, 0.5689, 0.1658], ["O", "2i", 0.298, 0.1282, 0.9663], ["O", "2i", 0.3276, 0.5616, 0.8566], ["O", "2i", 0.3489, 0.7809, 0.9828]]}}, "values": {"formation_energy_eV_per_atom": -0.532, "energy_above_hull_meV_per_atom": 158, "cohesive_energy_eV_per_atom": 4.79, "band_gap_eV": 1.53, "gap_is_direct": true, "least_direct_gap_eV": 1.53, "density_g_per_cm3": 1.75, "volume_Å3_per_atom": 8.71, "magnetic_order": "ferromagnetic", "kind_of_order_is_decided_in_this_method": false, "net_moment_μB_per_formula_unit": 1.0, "covalent_groups_of_non_metals_per_formula_unit": {"C12H12N2": 1, "H2O": 4, "C3H2O4": 2}, "dimensions_of_bonding": 1, "is_polar": false, "nearest_neighbours_Å": {"H–O": 0.97, "N–H": 1.07, "H–C": 1.08, "C–O": 1.26, "C–C": 1.35, "Cu–O": 1.93}, "neighbours": {"N": "1 H at 1.07 Å and 2 C at 1.34 Å (C–N–C 122°)", "H1": "1 O at 0.98 Å, facing 1 O at 1.71 Å (O–H···O 167°)", "H2, H3, H6, H7, H9, H10 and H11": "1 C at 1.08 to 1.10 Å", "H4, H8 and H12": "1 O at 0.97 to 0.98 Å, facing 1 O at 1.76 to 1.83 Å (O–H···O 154 to 175°)", "H5": "1 N at 1.07 Å, facing 1 O at 1.60 Å (N–H···O 176°)", "Cu": "6 O (2 at 1.93, 2 at 1.94 and 2 at 2.52 Å)", "C1, C5 and C6": "1 H at 1.08 to 1.09 Å and 2 C at 1.35 to 1.45 Å (C–C–C 120 to 124°)", "C2 and C7": "2 O at 1.26 to 1.27 Å (122 to 123° apart) and 1 C at 1.51 Å", "C3": "3 C (2 at 1.40 and 1 at 1.45 Å)", "C4": "2 H at 1.09 and 1.10 Å (106° apart) and 2 C at 1.51 Å (C–C–C 119°)", "C8 and C9": "1 H at 1.08 to 1.09 Å, 1 N at 1.34 Å and 1 C at 1.38 Å (N–C–C 120°)", "O1 and O4": "1 C at 1.27 Å and 1 Cu at 1.93 to 1.94 Å (C–O–Cu 126 to 127°)", "O2": "1 C at 1.26 Å", "O3 and O5": "2 H at 0.97 to 0.98 Å (106 to 107° apart)", "O6": "1 C at 1.26 Å and 1 Cu at 2.52 Å (C–O–Cu 106°)"}, "lowest_mixture_of_other_formulas": [{"formula": "H2O", "space_group": "R-3", "share_of_atoms": 0.368, "formation_energy_eV_per_atom": -1.067, "structure_is_from": "the Materials Project"}, {"formula": "(NH4)4(CO3)(HCO3)2·H2O", "space_group": "Fmm2", "share_of_atoms": 0.325, "formation_energy_eV_per_atom": -0.915, "structure_is_from": "the Materials Project"}, {"formula": "C", "share_of_atoms": 0.289}, {"formula": "Cu", "share_of_atoms": 0.018}], "energy_above_that_mixture_meV_per_atom": 158}, "measured": ["Measured at an unlisted temperature: a = 4.883 Å, b = 9.585 Å, c = 11.813 Å, α = 77.29°, β = 82.18° and γ = 84.92° (Inorganic Chemistry, 2003; COD 4314248). The relaxed volume is 6.9% smaller. In the measured cell, the relaxed fractional coordinates put every atom but H within 0.12 Å of its measured place, and every H within 0.36 Å. A measured place of H is often rough, above all where it was found with X-rays, which hardly see H and put it too near the atom that it is bonded to."], "notes_on_the_results": {"notes": ["DFT reaches this structure both by itself and after a learned potential has taken the relaxation's first steps. No distortion of lower symmetry was looked for, except any that an order of spins or orbitals brings, so the crystal may be unstable against one.", "The lowest orders that were compared lie within 1 meV per magnetic atom of each other, so in this method the crystal would order only below about 10 K, if at all, unless other pairs of spins couple more strongly.", "Its volume ends 7% smaller than in the measured structure from which it began. The calculation leaves out thermal and zero-point expansion.", "The strongest bonds, judged by their lengths, form chains and separate C₁₂H₁₂N₂ and H₂O groups, and the shortest contact between those is H–O at 1.60 Å. Between atoms other than H it is N–O at 2.67 Å.", "The magnetic order is undecided, since the lowest states are too close to rank with confidence.", "The band gap is direct, at the zone-boundary point k = (0.5, 0, 0.5). Both edges of the gap belong to the majority spin. The conduction bands are as low at the zone-boundary point k = (0.5, 0, 0), to within 0.01 eV. Here k is in the reciprocal axes of the conventional cell."]}, "run_times": {"relaxation_and_ground_state": ["The learned potential PET-MAD, first guess at the structure, which DFT may not use (57 atoms): 39 s on 4 vCPUs (Intel Xeon).", "r²SCAN+rVV10 single point, 15 runs: from 7 s (57 atoms, 16 k-points, light settings) to 21 s (114 atoms, 8 k-points, spin-polarised, light settings) on 16 vCPUs (AMD EPYC), summing to 3.3 min.", "r²SCAN+rVV10 relaxation, 6 runs (spin-polarised): from 21 s (57 atoms, 36 k-points, 2 steps) to 2.3 min (57 atoms, 36 k-points, 14 steps) on 16 vCPUs, summing to 7.1 min.", "r²SCAN+rVV10 single point with band energies, 3 runs (57 atoms, 96 k-points, spin-polarised): from 52 s (bands at 15 k-points) to 91 s (bands at 107 k-points) on 16 vCPUs (AMD EPYC), summing to 3.4 min.", "Together these used 3.7 vCPU-hours."]}}